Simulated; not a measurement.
{"formula": "MgTi2Pt2", "space_group": "P4/mbm", "property": "electric field gradients and quadrupole couplings", "method": {"name": "r²SCAN", "program": "dft", "known_error": "These runs use's own PAW data, which differ from the ground state's."}, "notes": ["The gradients are for atoms at rest. Vzz is the tensor's principal value of largest size. A coupling is the size of eQVzz/h, for the isotope's tabulated quadrupole moment Q (Stone, IAEA, INDC(NDS)-0833, 2021).", "Spin–orbit coupling is left out, which can move the gradients at and beside Pt. In our tests it moved some heavy elements' by next to nothing, and Bi's in Bi₂Se₃ by over half.", "We haven't compared a gradient at Pt with measurement, so the known error doesn't cover it."], "caution": "Some of these results are doubtful; see the notes after them.", "values": {"sites": {"Mg": {"Vzz_1e21_V_per_m2": 1.38, "asymmetry": 0.0, "isotope": "25Mg", "quadrupole_coupling_size_MHz": 6.63, "highest_NQR_line_MHz": 1.99}, "Ti": {"Vzz_1e21_V_per_m2": -3.44, "asymmetry": 0.98, "isotope": "49Ti", "quadrupole_coupling_size_MHz": 20.5, "highest_NQR_line_MHz": 3.95}, "Pt": {"Vzz_1e21_V_per_m2": 18.2, "asymmetry": 0.47, "Vzz_axis": "along c"}}}, "structure": {"cell": {"a": 7.423, "c": 3.059}, "sites": [["Mg", "2a", 0, 0, 0], ["Ti", "4h", 0.1643, 0.6643, 0.5], ["Pt", "4g", 0.3662, 0.8662, 0]], "relaxed_in": "r²SCAN", "starting_structure": "a calculated one from the Alexandria database"}, "ground_state": {"method": "r²SCAN", "program": "dft", "energy_above_hull_meV_per_atom": 42, "magnetic_order": "none"}, "notes_on_the_results": {"notes": ["By Löwdin's projections in the DFT code, Pt's d orbitals hold 8.98 electrons, and dxy + dx²−y² − (dxz + dyz)/2 − dz² is +0.01, with z along the axis of Vzz. These counts move charge from anions to cations, so they compare only between sites with like neighbours, and to about 0.03 electron. A positive imbalance makes Vzz more positive, but uneven p orbitals, which aren't counted, often outweigh it.", "The gradient at Pt is what is left of large parts that cancel.", "At Mg and Ti, a coarser mesh of k-points may change the gradient by up to a quarter, or by 0.04 × 10²¹ V/m² where it is small.", "Where the asymmetry is near 1, Vzz's sign and axis say little."]}, "run_times": {"this_property": ["r²SCAN single point with electric field gradients (10 atoms, 2,304 k-points): 94 s on 4 vCPUs (Intel Xeon).", "r²SCAN single point with electric field gradients on a coarser k-mesh as a check (10 atoms, 1,100 k-points): 48 s on 4 vCPUs (Intel Xeon).", "r²SCAN single point (10 atoms, 500 k-points): 25 s on 4 vCPUs (AMD EPYC).", "Together these used 11 vCPU-minutes."]}}